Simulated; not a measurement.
{"formula": "SrBe3O4", "space_group": "P-62c", "property": "Raman spectrum", "method": {"name": "harmonic modes at Γ, from force constants, Born charges and Raman tensors by perturbation theory in r²SCAN, with Placzek's formula for a powder's areas at 532 nm and 300 K, off resonance", "program": "The DFT code, with our own scripts for the modes, their symmetries and their areas", "known_error": "In our tests on 40 insulators, half of 110 measured Raman lines were met within 1.4%, and nine in ten within 7%; the line of largest area was the one that is measured strongest in 8 of 10 crystals (whose spectra we took from memory), and no efficiency was set against a measured one."}, "notes": ["Strongest means of largest area. Widths aren't calculated, and a narrow line may stand taller.", "Only a few kinds of bond are examined in naming a mode's motion, so it may also stretch others.", "Stability away from Γ wasn't calculated.", "The remaining notes are on the crystal's structure and ground state.", "The gap in r²SCAN is typically 20 to 30% too narrow, by our tests."], "caution": "Some of these results are doubtful; see the notes after them.", "structure": {"cell": {"a": 4.587, "c": 8.917}, "sites": [["Sr", "2c", "1/3", "2/3", 0.25], ["Be", "2a", 0, 0, 0], ["Be", "4f", "1/3", "2/3", 0.5711], ["O", "2d", "2/3", "1/3", 0.25], ["O", "6g", 0.3344, 0, 0]], "relaxed_in": "r²SCAN", "starting_structure": "a measured one from the Crystallography Open Database"}, "values": {"lines_allowed_by_symmetry": 17, "strongest_line_cm-1": 820, "strongest_line_percent_of_area": 24, "strongest_line_efficiency_1e-9_per_cm_per_sr": 9.5, "total_efficiency_1e-9_per_cm_per_sr": 40, "lines": [{"frequency_cm-1": 98, "symmetry": "E′", "area_percent_of_strongest": 62, "kinetic_energy_and_motion": "Sr 73%, O 26%"}, {"frequency_cm-1": 135, "symmetry": "E″", "area_percent_of_strongest": 2, "kinetic_energy_and_motion": "O 76%, Be 24%"}, {"frequency_cm-1": 143, "symmetry": "E′", "area_percent_of_strongest": 48, "kinetic_energy_and_motion": "O 68%, Sr 29%"}, {"frequency_cm-1": 171, "symmetry": "E′", "area_percent_of_strongest": 6, "kinetic_energy_and_motion": "Sr 48%, O 41%"}, {"frequency_cm-1": 298, "symmetry": "E′", "area_percent_of_strongest": 81, "kinetic_energy_and_motion": "O 95%"}, {"frequency_cm-1": 336, "symmetry": "E″", "area_percent_of_strongest": "<1", "kinetic_energy_and_motion": "O 92%"}, {"frequency_cm-1": 405, "symmetry": "E′", "area_percent_of_strongest": 17, "kinetic_energy_and_motion": "O 95%"}, {"frequency_cm-1": 615, "symmetry": "E″", "area_percent_of_strongest": 12, "kinetic_energy_and_motion": "O 54%, Be 46%"}, {"frequency_cm-1": 619, "symmetry": "E′", "area_percent_of_strongest": 7, "kinetic_energy_and_motion": "O 55%, Be 45%"}, {"frequency_cm-1": 691, "symmetry": "E″", "area_percent_of_strongest": 5, "kinetic_energy_and_motion": "Be 57%, O 43%; stretches Be–O"}, {"frequency_cm-1": 691, "symmetry": "E′", "area_percent_of_strongest": 4, "kinetic_energy_and_motion": "Be 54%, O 46%; stretches Be–O"}, {"frequency_cm-1": 721, "symmetry": "E′", "area_percent_of_strongest": 3, "kinetic_energy_and_motion": "Be 86%; stretches Be–O"}, {"frequency_cm-1": 722, "symmetry": "E″", "area_percent_of_strongest": 11, "kinetic_energy_and_motion": "Be 89%; stretches Be–O"}, {"frequency_cm-1": 723, "symmetry": "A1′", "area_percent_of_strongest": 47, "kinetic_energy_and_motion": "O 95%"}, {"frequency_cm-1": 820, "symmetry": "A1′", "area_percent_of_strongest": 100, "kinetic_energy_and_motion": "Be 95%; stretches Be–O"}, {"frequency_cm-1": 1004, "symmetry": "E′", "area_percent_of_strongest": "<1", "kinetic_energy_and_motion": "Be 76%, O 24%; stretches Be–O"}, {"frequency_cm-1": 1004, "symmetry": "E″", "area_percent_of_strongest": 14, "kinetic_energy_and_motion": "Be 76%, O 24%; stretches Be–O"}], "optical_modes_by_where_symmetry_allows_them": {"Raman": "2A1′ + 6E″", "infrared": "5A2″", "Raman and infrared": "9E′", "neither Raman nor infrared": "4A1″ + 4A2′"}, "mean_electronic_permittivity": 2.98}, "ground_state": {"method": "r²SCAN", "program": "dft", "energy_above_hull_meV_per_atom": 0, "magnetic_order": "none"}, "notes_on_the_results": {"notes": ["The line at 298 cm⁻¹ is 81% as strong as the strongest, so a small error could make them change places.", "In the vibration at 820 cm⁻¹, with the largest move of an atom taken as 0.1 Å, the first-order changes of length include −0.05 to +0.10 Å for Be–O (1.53 to 1.65 Å long, and changing most at 1.59).", "For the three strongest lines, the sites with at least 15% of the kinetic energy are: Be2 (95%) in the A1′ line at 820 cm⁻¹; O1 (90%) in the E′ line at 298 cm⁻¹; Sr (73%) in the E′ line at 98 cm⁻¹. An element's sites are numbered in the structure's order.", "Polar modes are given at their transverse frequencies, with only the Raman area that is scattered within about 15 cm⁻¹ of those. Their longitudinal and oblique waves scatter at other frequencies, up to 1109 cm⁻¹, and are left out of the lines, the total and the shares."]}, "run_times": {"this_property": ["r²SCAN DFPT Γ-point phonons, permittivity and Born charges with their ground state (16 atoms, 75 k-points, further k-points of its own for the field's response): 21 s on 16 vCPUs (AMD EPYC).", "r²SCAN DFPT Raman tensors and χ⁽²⁾ with their ground state (16 atoms, 32 k-points, 75-point k-mesh for the density and further k-points of its own for the field's response): 16 s on 16 vCPUs (AMD EPYC).", "Together these used 9.9 vCPU-minutes."]}}